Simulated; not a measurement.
{"formula": "HgSb2", "space_group": "Cmcm", "property": "Bader charges", "method": {"name": "r²SCAN+rVV10, with Bader's analysis of the density", "program": "our DFT code", "known_error": "In our tests on over 100 crystals, our DFT code's and VASP's mean charges of an element differed by 0.01 e in the median, and by about 0.3 e at most, in perchlorates, where our DFT code's match a calculation with all the electrons."}, "notes": ["A Bader charge is not an oxidation state: in a salt it's usually smaller, and in an alloy it also counts how the atoms share the space.", "Our own script averages the atoms' charges, and gives any maximum of the density on a bond between two like atoms of a non-metal or metalloid to those atoms.", "Electrons between the atoms, as in an electride, count as an atom's unless the density has a maximum there.", "The values leave out spin–orbit coupling."], "caution": "The crystal's structure or ground state is in some doubt; see the notes after the results.", "values": {"mean_charges_e": {"Hg": -0.12, "Sb": 0.06}, "mean_basin_volumes_Å3": {"Hg": 27.8, "Sb": 28.9}}, "structure": {"cell": {"a": 4.237, "b": 13.432, "c": 6.02}, "sites": [["Hg", "4c", 0, 0.1624, 0.25], ["Sb", "4c", 0, 0.4874, 0.25], ["Sb", "4c", 0, 0.8392, 0.25]], "relaxed_in": "r²SCAN+rVV10", "starting_structure": "a calculated one from the Alexandria database"}, "ground_state": {"method": "r²SCAN+rVV10", "program": "our DFT code", "energy_above_hull_meV_per_atom": 56, "magnetic_order": "none"}, "notes_on_the_results": {"notes": ["The remaining notes are on the crystal's structure and ground state.", "Another structure of this formula, one from Alexandria in space group P-3m1, lies 14 meV per atom below the crystal."]}, "run_times": {"this_property": ["Our DFT code, r²SCAN+rVV10 single point with Bader charges (6 atoms, 540 k-points): 24 s on 4 vCPUs (AMD EPYC)."]}}